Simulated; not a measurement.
{"formula": "Rb4OICl", "space_group": "Cmcm", "property": "relaxed structure and formation energy", "method": {"name": "r²SCAN+rVV10", "program": "dft"}, "notes": ["A learned potential took the relaxation's first steps, and DFT finished it. No distortion of lower symmetry was looked for, except any that an order of spins or orbitals brings, so the crystal may be unstable against one.", "The values with spin–orbit coupling rest on a further run, with no atom moved. All the others leave it out.", "The hull is built from a list of measured and predicted phases of these elements, in the same method. Most of those were relaxed by a learned potential and then loosely by DFT, which in a few left the potential's cell as it was.", "A label such as Rb1 counts that element's sites, in the structure's order.", "The formation energy is relative to bcc Rb, O₂ molecules, solid I₂ and Cl₂ molecules.", "Our list of phases has no other structure of this formula, so none was compared."], "caution": "Some of these results are doubtful; see the notes after them.", "values": {"formation_energy_eV_per_atom": -1.61, "energy_above_hull_meV_per_atom": 39, "cohesive_energy_eV_per_atom": 2.89, "band_gap_eV": 0.99, "gap_is_direct": true, "least_direct_gap_eV": 0.99, "density_g_per_cm3": 3.4, "volume_Å3_per_atom": 36.28, "magnetic_order": "none", "formation_energy_with_spin_orbit_eV_per_atom": -1.607, "band_gap_with_spin_orbit_eV": 0.99, "least_direct_gap_with_spin_orbit_eV": 0.99, "dimensions_of_bonding": 3, "is_polar": false, "nearest_neighbours_Å": {"Rb–O": 2.65, "Rb–Cl": 3.55, "Rb–I": 3.56}, "neighbours": {"Rb1": "1 O at 2.68 Å, 3 Cl (1 at 3.55 and 2 at 3.86 Å) and 2 I at 3.82 Å [RbOCl₃I₂ octahedron, uneven bonds, angles 83 to 97°]", "Rb2": "1 O at 2.65 Å, 3 I (1 at 3.56 and 2 at 3.83 Å), 4 Rb at 3.71 Å and 2 Cl at 3.82 Å [RbOI₃Cl₂ octahedron, uneven bonds, angles 87 to 93°]", "Rb3": "2 O at 2.71 Å (180° apart), 2 Cl at 3.57 Å, 8 Rb at 3.71 to 3.89 Å and 2 I at 3.74 Å [RbO₂Cl₂I₂ octahedron, angles 84 to 96°]", "O": "6 Rb (1 at 2.65, 1 at 2.68 and 4 at 2.71 Å)", "I": "9 Rb at 3.56 to 3.83 Å", "Cl": "9 Rb at 3.55 to 3.86 Å"}, "lowest_mixture_of_other_formulas": [{"formula": "Rb3OI", "space_group": "P6_3/mmc", "share_of_atoms": 0.714, "formation_energy_eV_per_atom": -1.397}, {"formula": "RbCl", "space_group": "Pm-3m", "share_of_atoms": 0.286, "formation_energy_eV_per_atom": -2.282, "structure_is_from": "the Materials Project"}], "energy_above_that_mixture_meV_per_atom": 39}, "structure": {"cell": {"a": 7.634, "b": 17.353, "c": 7.668}, "sites": [["Rb", "4c", 0, 0.0892, 0.25], ["Rb", "4c", 0, 0.3961, 0.25], ["Rb", "8d", 0.25, 0.25, 0], ["O", "4c", 0, 0.2436, 0.25], ["I", "4c", 0, 0.6014, 0.25], ["Cl", "4c", 0, 0.8843, 0.25]], "relaxed_in": "r²SCAN+rVV10", "before_relaxation": {"source": "a calculated one from the Alexandria database", "space_group": "Cmcm", "cell": {"a": 7.862, "b": 17.764, "c": 7.887}, "sites": [["Rb", "4c", 0, 0.0921, 0.25], ["Rb", "4c", 0, 0.3969, 0.25], ["Rb", "8d", 0.25, 0.25, 0], ["O", "4c", 0, 0.2457, 0.25], ["I", "4c", 0, 0.6021, 0.25], ["Cl", "4c", 0, 0.8862, 0.25]]}}, "notes_on_the_results": {"notes": ["The RbCl in the mixture lies 5 meV per atom below its usual form, which is in space group Fm-3m (COD 9009736).", "No moments survive from a start with parallel spins.", "The band gap is direct, at Γ.", "At its size, the gap in r²SCAN+rVV10 is typically 20 to 40% too narrow, by our tests, and can be under half the real one."], "on_the_method": {"known_error": "On compounds with a large volume per atom in our tests, it missed measured formation enthalpies by 0.06 eV per atom and volumes by 1.7% on average. Its competing phases and elements may have used any of our builds. Put on one zero, their energies agreed within 0.13 meV per atom in nine of ten, but about one magnetic run in fifty ended in another state."}}, "run_times": {"relaxation_and_ground_state": ["The learned potential PET-MAD, first guess at the structure, which DFT may not use (14 atoms): 9 s on 4 vCPUs (AMD EPYC).", "r²SCAN+rVV10 single point, 2 runs (14 atoms): 20 s (36 k-points) and 25 s (3×3×3 k-mesh, spin-polarised) on 4 vCPUs (Intel Xeon).", "r²SCAN+rVV10 relaxation, 2 runs (14 atoms): 13 s (36 k-points, 5 steps) and 18 s (90 k-points, 2 steps) on 16 vCPUs (Intel Xeon).", "r²SCAN+rVV10 single point with band energies, 2 runs (14 atoms, 48 k-points): 14 s (bands at 15 k-points) and 21 s (bands at 72 k-points) on 16 vCPUs (Intel Xeon).", "r²SCAN+rVV10+SOC single point with band energies (14 atoms, 36 k-points, bands at 12 k-points): 24 s on 16 vCPUs (Intel Xeon).", "Together these used 28 vCPU-minutes."]}}